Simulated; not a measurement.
{"formula": "Sc3Ir2Au", "space_group": "P4/mmm", "property": "optical response and colour of a metal", "method": {"name": "r²SCAN", "program": "dft", "known_error": "In our tests on 21 metals, its reflectance near 633 nm missed the measured one by 4 percentage points in the median, but by 19 to 28 in copper, TiN and AuAl₂, and in an earlier test by 38 in VN."}, "notes": ["The spectrum is that of independent particles, without local fields or spin–orbit coupling. The free electrons' damping isn't calculated, but taken as 0.1 eV. The transitions between bands are smeared by 0.1 eV, and their lifetimes, which would smooth peaks and dips, are left out.", "A reflectance is a flat surface's at normal incidence, and the colour is that of its mirror reflection in daylight. They and ε are means over polarisations. The film is free-standing and has that mean ε, and the sunlight is AM1.5G. The sphere is far smaller than the wavelength, and a value for a range is a mean over photon energy. The dip is the lowest clear local minimum from 390 to 750 nm, and its place is only rough.", "The lowest plasmon is taken as the first energy at which ε₁ rises through zero with an ε₂ under 2, or under 5 if that zero is sharp. The strongest peak of energy loss can lie far higher. Over 8 eV ε₁ often grazes zero, so the plasmon can be many eV wide, and another zero could have counted. Its energy hasn't been tested against measurement."], "values": {"unscreened_plasma_energy_of_free_electrons_eV": 4.94, "least_unscreened_plasma_energy_over_polarisations_eV": 4.35, "polarisation_of_plasmon_and_onset": "along c", "lowest_plasmon_eV": 11.83, "interband_onset_eV": null, "reflectance_percent": {"450 nm": 33, "550 nm": 46, "633 nm": 59, "650 nm": 61}, "permittivity_at_633_nm": {"ε1": -6.4, "ε2": 11}, "dip_in_reflectance": {"wavelength_nm": 410, "reflectance_percent": 31}, "interband_ε2": {"0.5 eV": 47, "0.75 eV": 43, "1 eV": 47, "1.25 eV": 32, "1.5 eV": 20, "2 eV": 10, "3 eV": 7.7, "5 eV": 14}, "plasmonic_quality_−ε1/ε2_at_633_nm": 0.57, "colour_CIELAB": {"L*": 74, "a*": 6, "b*": 17, "C*": 18}, "sunlight_absorbed_by_an_opaque_piece_percent": 40, "daylight_through_a_10_nm_film_percent": 43, "width_of_hyperbolic_range_eV": 0.0, "absorption_of_a_small_sphere_in_water_um2_per_um3": {"400 to 700 nm": 23, "700 to 1350 nm": 4.9}, "mean_interband_ε2_from_800_to_2500_nm": 37}, "structure": {"cell": {"a": 3.176, "c": 10.417}, "sites": [["Sc", "1a", 0, 0, 0], ["Sc", "2g", 0, 0, 0.3175], ["Ir", "2h", 0.5, 0.5, 0.1612], ["Au", "1d", 0.5, 0.5, 0.5]], "relaxed_in": "r²SCAN", "starting_structure": "a calculated one from the Alexandria database"}, "ground_state": {"method": "r²SCAN", "program": "dft", "energy_above_hull_meV_per_atom": 4, "magnetic_order": "none"}, "notes_on_the_results": {"notes": ["The free electrons' plasma energy is 4.94 eV (4.3 across c and 5.9 along c). The plasmon is given for light polarised along c, where the crystal conducts best. That polarisation's ε₁ first rises through zero at 2.60 eV, but with an ε₂ of 5.6 that is too damped to count as a plasmon. The lowest zero that is sharp, or has little loss, is the plasmon at 11.83 eV.", "Up to 8 eV, the mean ε₂ of the transitions between bands has a local peak of 18 at 4.6 eV. For light polarised along c, the ε₂ of the transitions between bands is already over 1 at 0.3 eV, the lowest energy that is looked at, so no onset is given. A clear window, in which it stays under 1 just above the plasmon, is looked for only where the plasmon lies under 5 eV.", "At 633 nm, depending on the polarisation, it reflects 56% across c and 65% along c, a contrast of 9 points.", "Between 0.5 and 5 eV, a small sphere of it in water absorbs with its most prominent peak at 2.34 eV, where its cross-section for each volume is 28 μm² per μm³ and ε is −2.8 + 6.7i for the polarisation that absorbs most. By 5 eV that cross-section has risen further, to 38. The sphere's plasmon needs ε₁ near −3.5 and a small ε₂.", "From 2.33 eV to 2.59 eV, ε₁ is negative for one polarisation and positive for another, and that is the widest of several such stretches. But to count as hyperbolic it has to be larger in size than ε₂ in both, and no such range is 0.05 eV wide. Within that stretch it comes nearest at 2.49 eV, where ε is 1.6 + 9.2i across c and −1.1 + 6.0i along c."]}, "run_times": {"this_property": ["r²SCAN single point with independent-particle optics (6 atoms, 588 k-points, 147-point k-mesh for the optics, 101 bands, k·p interpolation between the k-points): 58 s on 4 vCPUs (AMD EPYC)."]}}